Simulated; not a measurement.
{"formula": "CsBiGeS4", "space_group": "P2_1/c", "property": "relaxed structure and ground state", "method": {"name": "BEEF-vdW", "program": "VASP 6.6.1", "in_general": "The crystal is relaxed with density functional theory in VASP, a plane-wave PAW code, using BEEF-vdW, a nonlocal van der Waals functional that was trained on molecules, solids and surfaces, with spin. DFT starts from a learned potential's guess (PET-MAD or PET-OMat) where that lies near the starting structure, and from the starting structure too where the guess goes far. A few collinear magnetic orders are tried wherever a moment survives, and the relaxation keeps the starting symmetry unless such an order lowers it. All this is at 0 K, for perfectly ordered crystals, without zero-point energy, spin–orbit coupling or a Hubbard U. VASP gives the energies, forces and stresses, and our own optimiser moves the atoms and the cell, with the stress corrected for the finite cutoff.", "caveats": ["Spin–orbit coupling, which is left out, may narrow this gap. In our tests on 266 insulators with bismuth, pooled over methods from PBE and r²SCAN to hybrids and G₀W₀, it took 0.45 eV off the gap in the median, and up to 1.7."]}, "structure": {"cell": {"a": 6.776, "b": 7.149, "c": 19.544, "beta": 111.1}, "sites": [["Cs", "4e", 0.2266, 0.244, 0.4651], ["Bi", "4e", 0.3125, 0.6827, 0.2758], ["Ge", "4e", 0.1259, 0.2197, 0.6615], ["S", "4e", 0.1538, 0.1622, 0.779], ["S", "4e", 0.2157, 0.7424, 0.4055], ["S", "4e", 0.2879, 0.5263, 0.1366], ["S", "4e", 0.3077, 0.0249, 0.1513]], "relaxed_in": "BEEF-vdW", "starting_structure": "a measured one from the Crystallography Open Database", "before_relaxation": {"space_group": "P2_1/c", "cell": {"a": 6.547, "b": 6.928, "c": 18.888, "beta": 110.17}, "sites": [["Cs", "4e", 0.2272, 0.2452, 0.4649], ["Bi", "4e", 0.3212, 0.6867, 0.2776], ["Ge", "4e", 0.1243, 0.2187, 0.6595], ["S", "4e", 0.1519, 0.1623, 0.779], ["S", "4e", 0.2212, 0.7455, 0.409], ["S", "4e", 0.2991, 0.5276, 0.1351], ["S", "4e", 0.3047, 0.0183, 0.148]]}}, "values": {"volume_Å3_per_atom": 31.54, "density_g_per_cm3": 4.08, "formation_energy_eV_per_atom": -0.7, "band_gap_eV": 2.15, "least_direct_gap_eV": 2.23, "magnetic_order": "none"}, "measured": ["Measured at 153 K: a = 6.547 Å, b = 6.928 Å, c = 18.888 Å and β = 110.17° (Yao et al., Inorganic Chemistry, 2002; COD 4319065). The relaxed volume is 9.8% larger. In the measured cell, the relaxed fractional coordinates put every atom within 0.09 Å of its measured place."], "notes_on_the_results": {"notes": ["Relaxed CsBiGeS₄: space group P2_1/c, 28 atoms in the primitive cell, 31.54 Å³ per atom, 4.08 g/cm³", "Neighbours: Cs has 8 S at 3.56 to 4.05 Å [2 more S at 4.56 to 4.68 Å]. Bi has 5 S at 2.70 to 3.15 Å [1 more S at 3.44 Å]. Ge has 4 S at 2.22 to 2.27 Å [GeS₄ tetrahedron, angles 102 to 117°]. S1 has 1 Ge at 2.27 Å, 2 Bi at 2.70 and 3.15 Å and 1 Cs at 3.56 Å. S2 has 1 Ge at 2.23 Å, 1 Bi at 2.87 Å (Ge–S–Bi 91°) and 3 Cs (1 at 3.72, 1 at 3.74 and 1 at 3.76 Å). S3 and S4 have 1 Ge at 2.22 to 2.25 Å, 1 Bi at 2.70 to 2.89 Å (Ge–S–Bi 88 to 94°) and 2 Cs at 3.68 to 4.05 Å. The shortest Bi–Ge distance is 3.58 Å.", "Formation energy: −0.700 eV per atom, from bcc Cs (space group Im-3m), rhombohedral Bi (space group R-3m), Ge (space group Fd-3m) and orthorhombic S₈ (space group Fddd).", "Magnetism: no moments survive from a start with parallel spins.", "Band gap (BEEF-vdW): 2.15 eV, indirect, from a point near k = (0.28, 0.15, 0.07) to the zone-boundary point k = (0.5, 0, −1). At their nearest, the two edges' k-points lie 0.25 Å⁻¹ apart. The least direct gap is 2.23 eV, at a point near k = (0.5, 0.07, −1). Spin–orbit coupling, which is left out, may narrow this gap. In our tests on 266 insulators with bismuth, pooled over methods from PBE and r²SCAN to hybrids and G₀W₀, it took 0.45 eV off the gap in the median, and up to 1.7. Here k is in the reciprocal axes of the conventional cell."]}, "run_times": {"this_calculation": ["VASP, BEEF-vdW single point, 2 runs (28 atoms): 2.4 min (9 k-points, spin-polarised, light settings) and 10 min (30 k-points) on 32 vCPUs (Intel Xeon).", "The learned potential PET-OMat, finite-difference Hessian to precondition DFT's relaxation (28 atoms): 11 s on 4 vCPUs (Intel Xeon).", "VASP, BEEF-vdW relaxation (28 atoms, 9 k-points, 6 steps): 9.6 min on 32 vCPUs (AMD EPYC).", "VASP, BEEF-vdW single point with band energies (28 atoms, 12 k-points, bands at 125 k-points): 50 min on 32 vCPUs (Intel Xeon).", "Together these used 38 vCPU-hours."]}}